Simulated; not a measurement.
{"material": "amorphous Si₇₁B₂₂H₇ at 2.265 g/cm³", "family": "covalent amorphous films", "design": {"base": "Si", "second": "B", "second_percent": 22, "third": "H", "third_percent": 7, "fourth": null, "fourth_percent": 0, "packing": 98}, "nominal_atomic_percent": {"B": 22.0, "H": 7.0, "Si": 71.0}, "method": "One cell of this glass, which learned potentials quenched from the melt and DFT then relaxed. One cell's values scatter about the glass's. Springs hindered gas molecules from forming while it was hot, and where there is Si they also hinder any O from bonding to C or H. The density is an input. So fast a quench leaves far more dangling bonds than a real film has, and the composition may really crystallise or unmix. VASP then calculated the cells in r²SCAN+rVV10 at one k-point, without spin. A cell counts as relaxed if no force is over 0.15 eV/Å. A learned potential proposes how the ions follow a strain or a field, and directions in which it slides are pinned. That can leave one cell's modulus a fifth too high. The moduli are Voigt's averages, an upper bound. Neighbours are counted within 0.4 Å of the sum of their covalent radii but not across four-membered rings, and their means are over the atoms other than hydrogen. The mean bond length averages each kind of bond's median, and leaves out bonds to hydrogen. The formation energy is from the elements' crystals and molecules, whose runs had their own cutoff and k-meshes, with no correction. The electrons' responses are plain r²SCAN's. The spectrum is of independent electrons on a finer mesh, with the empty bands raised by HSE06's shift. The index is at 633 nm, from ε∞ in a finite field, with that spectrum's dispersion. A defect's absorption can pull a cell's index below √ε∞.", "check_against_measurements": {"summary": "Against measurements on deposited films, at their measured densities, this method's mean error, and its root-mean-square error in a change, were: Young's modulus 15% high and 31% (9 cases, and 4 with no value); index 31% high and 76% (10 cases, and 7 with no value); dielectric constant κ 4% low and 23% (13 cases, and 1 with no value). Over amorphous materials of all sorts, they were 1% high and 2% for 50 bond lengths, and 1% high and 13% for 53 coordination numbers. The index did no better than predicting no change. No formation energy or thermal conductivity was compared.", "properties": {"Young's modulus": {"bar": "missed, with an error in a change of 31%, against a bar of 22% and 143% for predicting no change", "least_change_taken_as_resolved": "37%"}, "dielectric constant κ": {"bar": "missed, with an error in a change of 23%, against a bar of 15% and 40% for predicting no change", "least_change_taken_as_resolved": "27%"}, "mean bond length": {"bar": "missed, with an error in a change of 2.7% among films, against a bar of 2% and 22% for predicting no change", "least_change_taken_as_resolved": "4%"}, "mean coordination number": {"bar": "missed, with an error in a change of 13% (15% among films), against a bar of 10% and 69% for predicting no change", "least_change_taken_as_resolved": "17%"}}, "failed": {"refractive index": "an error in a change of 76%, against a bar of 3.5% and 18% for predicting no change"}}, "atoms_in_the_cell": {"B": 22, "H": 8, "Si": 73}, "density_g_per_cm3": 2.265, "youngs_modulus_gpa": 110.864, "mean_coordination": 4.274, "mean_bond_length_angstrom": 2.198, "formation_energy_ev_per_atom": 0.277, "pressure_gpa": 0.124, "bulk_modulus_gpa": 77.614, "shear_modulus_gpa": 43.926, "hse06_gap_between_levels_at_gamma_ev": 0.455, "failures": ["It gave no response to a field. Its gap in r²SCAN is under 0.25 eV, which is too narrow for a finite field."], "structure_from_the_learned_potential": {"cubic_cell_side_angstrom": 11.896, "positions_angstrom": {"B": [[5.852, 7.13, 3.502], [0.084, 3.709, 0.714], [6.028, 8.729, 0.951], [6.772, 8.75, 2.76], [11.469, 10.09, 6.282], [2.548, 4.659, 3.786], [4.936, 7.23, 0.886], [1.157, 6.524, 1.526], [5.566, 9.786, 2.181], [10.551, 3.786, 11.529], [9.855, 10.759, 6.509], [4.276, 7.203, 2.537], [5.449, 6.035, 2.128], [3.905, 11.048, 7.348], [11.628, 2.465, 11.597], [8.335, 9.346, 3.215], [1.347, 9.246, 11.658], [10.794, 11.119, 5.086], [6.269, 6.793, 5.15], [0.237, 2.051, 1.333], [4.34, 8.713, 1.599], [4.945, 8.64, 3.281]], "H": [[0.605, 10.526, 6.68], [8.885, 10.024, 6.391], [0.28, 11.733, 8.1], [3.495, 1.458, 6.65], [9.67, 11.676, 7.246], [10.8, 10.078, 1.956], [2.982, 11.445, 6.7], [6.516, 9.174, 11.849]], "Si": [[5.017, 10.298, 5.914], [2.592, 5.234, 10.48], [7.058, 7.029, 1.638], [7.309, 3.431, 5.674], [2.749, 3.274, 9.256], [11.395, 4.929, 5.766], [1.226, 6.202, 6.809], [3.521, 9.132, 4.619], [0.795, 2.114, 9.946], [0.43, 6.159, 10.108], [4.126, 6.978, 10.915], [7.172, 2.836, 3.309], [2.605, 9.722, 1.223], [5.387, 11.738, 2.2], [3.158, 10.689, 9.13], [3.62, 4.04, 5.344], [3.484, 11.865, 0.915], [5.415, 0.232, 4.487], [8.294, 7.011, 5.516], [2.101, 1.58, 1.859], [9.373, 9.829, 1.552], [8.643, 1.694, 8.905], [10.591, 4.645, 9.71], [9.175, 3.864, 2.814], [8.834, 4.334, 0.46], [0.259, 7.596, 0.118], [9.365, 6.131, 2.466], [1.921, 0.644, 3.999], [11.778, 9.096, 4.534], [11.19, 2.572, 3.034], [6.385, 10.852, 9.539], [1.132, 11.824, 9.312], [11.493, 5.346, 1.821], [11.08, 0.652, 0.394], [6.255, 6.743, 9.947], [8.998, 10.869, 4.322], [6.727, 3.021, 9.737], [10.873, 2.645, 8.553], [1.839, 4.783, 0.7], [9.683, 8.011, 3.893], [10.788, 9.023, 7.884], [4.696, 1.904, 9.492], [6.735, 8.625, 8.664], [7.332, 1.45, 6.956], [2.435, 6.547, 3.055], [8.792, 7.803, 7.734], [8.859, 5.544, 8.384], [0.071, 2.754, 6.494], [1.802, 10.216, 3.42], [7.64, 0.84, 4.74], [0.139, 10.743, 11.102], [0.855, 7.74, 8.518], [2.509, 8.651, 10.091], [4.487, 11.808, 10.691], [5.455, 4.073, 1.948], [8.157, 6.507, 11.545], [7.115, 1.252, 1.432], [0.572, 4.392, 3.807], [9.824, 8.221, 11.7], [8.868, 0.02, 0.563], [6.546, 4.991, 8.447], [5.695, 5.077, 6.105], [9.116, 4.91, 6.132], [3.717, 1.681, 5.202], [8.517, 11.575, 10.162], [10.157, 9.883, 9.998], [11.666, 1.058, 4.817], [6.786, 3.212, 0.184], [1.772, 7.646, 5.029], [5.413, 0.376, 7.876], [2.092, 3.957, 7.096], [3.185, 3.607, 2.196], [6.073, 8.312, 6.431]]}}, "structure_relaxed_by_dft": {"cubic_cell_side_angstrom": 11.896, "positions_angstrom": {"B": [[5.879, 7.175, 3.559], [0.136, 3.696, 0.531], [6.012, 8.79, 1.011], [6.778, 8.816, 2.781], [11.511, 10.127, 6.266], [2.56, 4.665, 3.813], [4.887, 7.263, 0.972], [1.194, 6.37, 1.705], [5.55, 9.854, 2.229], [10.464, 3.717, 11.419], [9.903, 10.788, 6.564], [4.278, 7.274, 2.659], [5.401, 6.077, 2.221], [3.805, 10.81, 7.21], [11.59, 2.411, 11.501], [8.346, 9.388, 3.229], [1.322, 9.107, 11.774], [10.817, 11.19, 5.08], [6.283, 6.784, 5.184], [0.237, 2.096, 1.279], [4.334, 8.77, 1.685], [5.008, 8.716, 3.377]], "H": [[0.682, 10.472, 6.682], [8.887, 10.117, 6.398], [0.176, 11.563, 8.21], [3.368, 1.399, 6.679], [9.758, 11.698, 7.327], [10.822, 10.108, 1.924], [2.969, 11.368, 6.563], [6.48, 9.228, 11.893]], "Si": [[5.301, 10.38, 5.894], [2.618, 5.224, 10.464], [6.978, 7.086, 1.649], [7.352, 3.408, 5.717], [2.773, 3.227, 9.248], [11.38, 5.048, 5.662], [1.157, 6.22, 6.872], [3.532, 9.178, 4.77], [0.821, 2.044, 9.882], [0.422, 6.119, 10.101], [4.119, 6.977, 10.98], [7.129, 2.886, 3.287], [2.591, 9.707, 1.282], [5.323, 11.801, 2.157], [3.122, 10.577, 9.077], [3.611, 4.041, 5.38], [3.425, 11.856, 0.824], [5.366, 0.331, 4.432], [8.326, 7.027, 5.537], [2.105, 1.594, 1.816], [9.378, 9.87, 1.555], [8.703, 1.704, 8.878], [10.584, 4.645, 9.657], [9.114, 3.888, 2.745], [8.774, 4.207, 0.4], [0.106, 7.458, 0.141], [9.427, 6.132, 2.44], [1.932, 0.674, 3.961], [11.781, 9.162, 4.486], [11.188, 2.688, 2.967], [6.418, 10.804, 9.575], [1.11, 11.713, 9.356], [11.397, 5.382, 1.454], [11.073, 0.649, 0.398], [6.229, 6.705, 10.003], [9.021, 10.923, 4.259], [6.721, 2.957, 9.677], [10.922, 2.669, 8.487], [1.899, 4.748, 0.674], [9.668, 8.043, 3.892], [10.786, 9.054, 7.948], [4.699, 1.789, 9.328], [6.799, 8.585, 8.758], [7.421, 1.396, 6.922], [2.489, 6.585, 3.187], [8.826, 7.804, 7.762], [8.862, 5.542, 8.34], [0.093, 2.87, 6.424], [1.851, 10.234, 3.492], [7.61, 0.876, 4.678], [0.147, 10.668, 11.203], [0.831, 7.761, 8.573], [2.497, 8.611, 10.145], [4.459, 11.727, 10.602], [5.433, 4.099, 1.959], [8.154, 6.438, 11.612], [7.082, 1.275, 1.434], [0.57, 4.558, 3.699], [9.737, 8.229, 11.717], [8.85, 0.044, 0.566], [6.559, 4.985, 8.467], [5.711, 5.059, 6.119], [9.132, 4.921, 6.093], [3.646, 1.682, 5.247], [8.529, 11.609, 10.166], [10.149, 9.898, 10.06], [11.692, 1.157, 4.773], [6.685, 3.191, 0.139], [1.816, 7.669, 5.15], [5.552, 0.185, 7.782], [2.108, 3.984, 7.129], [3.196, 3.607, 2.203], [6.188, 8.283, 6.502]]}}, "run_times": ["melt and quenches on learned NEPs in LAMMPS, and an anneal on PET-MAD-S 1.6, 6 runs (103 to 104 atoms): 3,428 to 5,211 s each on 4 vCPUs (AMD EPYC).", "r²SCAN+rVV10 relaxation in VASP, 6 runs (103 to 104 atoms): 294 to 758 s each on 16 vCPUs (AMD EPYC, Intel Xeon).", "r²SCAN response to a field in VASP, 3 runs (103 to 104 atoms): 1,566 to 1,818 s each on 16 vCPUs (AMD EPYC).", "r²SCAN+rVV10 force constants in VASP, 3 runs (103 to 104 atoms): 551 to 918 s each on 16 vCPUs (AMD EPYC).", "r²SCAN+rVV10 elastic constants in VASP, 6 runs (103 to 104 atoms): 381 to 1,504 s each on 16 vCPUs (AMD EPYC, Intel Xeon).", "HSE06 levels in VASP, 4 runs (103 to 104 atoms): 56 to 80 s each on 16 vCPUs (AMD EPYC, Intel Xeon).", "r²SCAN optical spectrum in VASP, 4 runs (103 to 104 atoms): 278 to 513 s each on 16 vCPUs (AMD EPYC, Intel Xeon).", "r²SCAN response to a field in VASP, with no result: 49 s on 16 vCPUs (Intel Xeon)."]}